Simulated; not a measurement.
{"formula": "Ba6ZnCo5Si6O24", "space_group": "P1", "property": "electric field gradients and quadrupole couplings", "method": {"name": "r²SCAN+U (U = 2.3 eV on Co)", "program": "dft", "known_error": "In our tests on 74 crystals, none a known magnet or with a U, 83 quadrupole couplings lay typically 10% from the measured ones, but small ones can be far off, and in four salts with nearly degenerate d orbitals Fe's Mössbauer splittings were mostly 1.6 to 3 times too large."}, "notes": ["The gradients are for atoms at rest. Vzz is the tensor's principal value of largest size. A coupling is the size of eQVzz/h, for the isotope's tabulated quadrupole moment Q (Stone, IAEA, INDC(NDS)-0833, 2021). A site's number counts its element's sites in the structure's order.", "The gradients are those of the magnetic state, whose order, uneven filling of the orbitals or slight distortion can give a site a gradient or an asymmetry that the structure's symmetry forbids. Where it makes a site's atoms differ, the largest is given. An NQR line leaves out the hyperfine field of that order, which would split it.", "The remaining notes are on the crystal's structure and ground state.", "In our tests on oxides, the gap in r²SCAN with a U missed measured ones by 0.5 eV on average, and was about as often too wide as too narrow.", "r²SCAN+U can choose the wrong magnetic order, or give one to a crystal that really has none."], "caution": "Some of these results are doubtful; see the notes after them.", "values": {"sites": {"Ba1": {"Vzz_1e21_V_per_m2": -22.0, "asymmetry": 0.03, "isotope": "137Ba", "quadrupole_coupling_size_MHz": 125, "highest_NQR_line_MHz": 62.7}, "Ba2": {"Vzz_1e21_V_per_m2": 2.3, "asymmetry": 0.44, "isotope": "137Ba", "quadrupole_coupling_size_MHz": 13.1, "highest_NQR_line_MHz": 6.76}, "Ba3": {"Vzz_1e21_V_per_m2": -5.75, "asymmetry": 0.05, "isotope": "137Ba", "quadrupole_coupling_size_MHz": 32.8, "highest_NQR_line_MHz": 16.4}, "Ba4": {"Vzz_1e21_V_per_m2": -22.1, "asymmetry": 0.01, "isotope": "137Ba", "quadrupole_coupling_size_MHz": 126, "highest_NQR_line_MHz": 63.1}, "Ba5": {"Vzz_1e21_V_per_m2": 2.28, "asymmetry": 0.55, "isotope": "137Ba", "quadrupole_coupling_size_MHz": 13.0, "highest_NQR_line_MHz": 6.81}, "Ba6": {"Vzz_1e21_V_per_m2": -5.43, "asymmetry": 0.07, "isotope": "137Ba", "quadrupole_coupling_size_MHz": 31.0, "highest_NQR_line_MHz": 15.5}, "Zn": {"Vzz_1e21_V_per_m2": 3.26, "asymmetry": 0.66, "isotope": "67Zn", "quadrupole_coupling_size_MHz": 9.62, "highest_NQR_line_MHz": 2.69}, "Co1": {"Vzz_1e21_V_per_m2": 3.13, "asymmetry": 0.49, "Vzz_axis": "at 67° to its shortest bond (to O)", "isotope": "59Co", "quadrupole_coupling_size_MHz": 31.8, "highest_NQR_line_MHz": 6.64}, "Co2": {"Vzz_1e21_V_per_m2": 3.43, "asymmetry": 0.46, "Vzz_axis": "at 60° to its shortest bond (to O)", "isotope": "59Co", "quadrupole_coupling_size_MHz": 34.8, "highest_NQR_line_MHz": 7.3}, "Co3": {"Vzz_1e21_V_per_m2": 3.14, "asymmetry": 0.47, "Vzz_axis": "at 41° to its shortest bond (to O)", "isotope": "59Co", "quadrupole_coupling_size_MHz": 31.9, "highest_NQR_line_MHz": 6.68}, "Co4": {"Vzz_1e21_V_per_m2": 3.67, "asymmetry": 0.46, "Vzz_axis": "at 61° to its shortest bond (to O)", "isotope": "59Co", "quadrupole_coupling_size_MHz": 37.3, "highest_NQR_line_MHz": 7.82}, "Co5": {"Vzz_1e21_V_per_m2": 3.0, "asymmetry": 0.54, "Vzz_axis": "at 66° to its shortest bond (to O)", "isotope": "59Co", "quadrupole_coupling_size_MHz": 30.5, "highest_NQR_line_MHz": 6.33}, "Si1": {"Vzz_1e21_V_per_m2": 0.67, "asymmetry": 0.62}, "Si2": {"Vzz_1e21_V_per_m2": 0.65, "asymmetry": 0.69}, "Si3": {"Vzz_1e21_V_per_m2": 0.67, "asymmetry": 0.96}, "Si4": {"Vzz_1e21_V_per_m2": 0.6, "asymmetry": 0.86}, "Si5": {"Vzz_1e21_V_per_m2": 0.67, "asymmetry": 0.92}, "Si6": {"Vzz_1e21_V_per_m2": 0.67, "asymmetry": 0.65}, "O1": {"Vzz_1e21_V_per_m2": 5.59, "asymmetry": 0.2, "isotope": "17O", "quadrupole_coupling_size_MHz": 3.46, "highest_NQR_line_MHz": 1.03}, "O2": {"Vzz_1e21_V_per_m2": 5.39, "asymmetry": 0.21, "isotope": "17O", "quadrupole_coupling_size_MHz": 3.34, "highest_NQR_line_MHz": 0.993}, "O3": {"Vzz_1e21_V_per_m2": 5.39, "asymmetry": 0.23, "isotope": "17O", "quadrupole_coupling_size_MHz": 3.34, "highest_NQR_line_MHz": 0.992}, "O4": {"Vzz_1e21_V_per_m2": 5.06, "asymmetry": 0.52, "isotope": "17O", "quadrupole_coupling_size_MHz": 3.14, "highest_NQR_line_MHz": 0.898}, "O5": {"Vzz_1e21_V_per_m2": 4.97, "asymmetry": 0.49, "isotope": "17O", "quadrupole_coupling_size_MHz": 3.08, "highest_NQR_line_MHz": 0.884}, "O6": {"Vzz_1e21_V_per_m2": 5.55, "asymmetry": 0.48, "isotope": "17O", "quadrupole_coupling_size_MHz": 3.44, "highest_NQR_line_MHz": 0.99}, "O7": {"Vzz_1e21_V_per_m2": 5.37, "asymmetry": 0.31, "isotope": "17O", "quadrupole_coupling_size_MHz": 3.32, "highest_NQR_line_MHz": 0.979}, "O8": {"Vzz_1e21_V_per_m2": 5.81, "asymmetry": 0.32, "isotope": "17O", "quadrupole_coupling_size_MHz": 3.6, "highest_NQR_line_MHz": 1.06}, "O9": {"Vzz_1e21_V_per_m2": 5.32, "asymmetry": 0.32, "isotope": "17O", "quadrupole_coupling_size_MHz": 3.29, "highest_NQR_line_MHz": 0.968}, "O10": {"Vzz_1e21_V_per_m2": 5.14, "asymmetry": 0.66, "isotope": "17O", "quadrupole_coupling_size_MHz": 3.18, "highest_NQR_line_MHz": 0.889}, "O11": {"Vzz_1e21_V_per_m2": 4.64, "asymmetry": 0.55, "isotope": "17O", "quadrupole_coupling_size_MHz": 2.87, "highest_NQR_line_MHz": 0.819}, "O12": {"Vzz_1e21_V_per_m2": 4.56, "asymmetry": 0.6, "isotope": "17O", "quadrupole_coupling_size_MHz": 2.82, "highest_NQR_line_MHz": 0.798}, "O13": {"Vzz_1e21_V_per_m2": 5.48, "asymmetry": 0.22, "isotope": "17O", "quadrupole_coupling_size_MHz": 3.39, "highest_NQR_line_MHz": 1.01}, "O14": {"Vzz_1e21_V_per_m2": 5.33, "asymmetry": 0.25, "isotope": "17O", "quadrupole_coupling_size_MHz": 3.3, "highest_NQR_line_MHz": 0.978}, "O15": {"Vzz_1e21_V_per_m2": 5.75, "asymmetry": 0.22, "isotope": "17O", "quadrupole_coupling_size_MHz": 3.56, "highest_NQR_line_MHz": 1.06}, "O16": {"Vzz_1e21_V_per_m2": 5.04, "asymmetry": 0.48, "isotope": "17O", "quadrupole_coupling_size_MHz": 3.12, "highest_NQR_line_MHz": 0.898}, "O17": {"Vzz_1e21_V_per_m2": 5.0, "asymmetry": 0.55, "isotope": "17O", "quadrupole_coupling_size_MHz": 3.1, "highest_NQR_line_MHz": 0.882}, "O18": {"Vzz_1e21_V_per_m2": 5.02, "asymmetry": 0.49, "isotope": "17O", "quadrupole_coupling_size_MHz": 3.1, "highest_NQR_line_MHz": 0.893}, "O19": {"Vzz_1e21_V_per_m2": 5.31, "asymmetry": 0.32, "isotope": "17O", "quadrupole_coupling_size_MHz": 3.29, "highest_NQR_line_MHz": 0.967}, "O20": {"Vzz_1e21_V_per_m2": 5.34, "asymmetry": 0.32, "isotope": "17O", "quadrupole_coupling_size_MHz": 3.3, "highest_NQR_line_MHz": 0.972}, "O21": {"Vzz_1e21_V_per_m2": 5.3, "asymmetry": 0.32, "isotope": "17O", "quadrupole_coupling_size_MHz": 3.28, "highest_NQR_line_MHz": 0.964}, "O22": {"Vzz_1e21_V_per_m2": 4.51, "asymmetry": 0.63, "isotope": "17O", "quadrupole_coupling_size_MHz": 2.79, "highest_NQR_line_MHz": 0.785}, "O23": {"Vzz_1e21_V_per_m2": 4.62, "asymmetry": 0.62, "isotope": "17O", "quadrupole_coupling_size_MHz": 2.86, "highest_NQR_line_MHz": 0.806}, "O24": {"Vzz_1e21_V_per_m2": 4.51, "asymmetry": 0.55, "isotope": "17O", "quadrupole_coupling_size_MHz": 2.79, "highest_NQR_line_MHz": 0.795}}}, "structure": {"cell": {"a": 8.691, "b": 9.121, "c": 9.127, "alpha": 60.12, "beta": 89.98, "gamma": 90}, "sites": [["Ba", "1a", 0, 0, 0], ["Ba", "1a", 0.005, 0.3318, 0.3386], ["Ba", "1a", 0.0369, 0.6652, 0.6716], ["Ba", "1a", 0.5002, 0.332, 0.3358], ["Ba", "1a", 0.505, -0.0009, 0.0047], ["Ba", "1a", 0.5365, 0.6626, 0.6725], ["Zn", "1a", 0.3146, 0.3355, 0.9891], ["Co", "1a", 0.3155, 0.679, 0.3422], ["Co", "1a", 0.3171, 0.9796, 0.6835], ["Co", "1a", 0.8142, 0.3507, 0.6583], ["Co", "1a", 0.8163, 0.6527, 0.9999], ["Co", "1a", 0.8166, 0.993, 0.3568], ["Si", "1a", 0.2125, 0.0061, 0.3427], ["Si", "1a", 0.2133, 0.651, 0.0124], ["Si", "1a", 0.2144, 0.3363, 0.6595], ["Si", "1a", 0.7142, 0.3235, 1.0017], ["Si", "1a", 0.713, 0.6786, 0.3301], ["Si", "1a", 0.7122, 0.9928, 0.6851], ["O", "1a", 0.0346, 0.3847, 0.6042], ["O", "1a", 0.0348, 0.5921, 0.0194], ["O", "1a", 0.0352, 0.0115, 0.3995], ["O", "1a", 0.2267, 0.8569, 0.9108], ["O", "1a", 0.2235, 0.9058, 0.2366], ["O", "1a", 0.2304, 0.2321, 0.8652], ["O", "1a", 0.2734, 0.2232, 0.5771], ["O", "1a", 0.2699, 0.202, 0.2293], ["O", "1a", 0.272, 0.5695, 0.2074], ["O", "1a", 0.3061, 0.5767, 0.9074], ["O", "1a", 0.3063, 0.5156, 0.5847], ["O", "1a", 0.3095, 0.9017, 0.5184], ["O", "1a", 0.5346, 0.7378, 0.3242], ["O", "1a", 0.535, 0.9341, 0.746], ["O", "1a", 0.5348, 0.3152, 0.9537], ["O", "1a", 0.7248, 0.0979, 0.4792], ["O", "1a", 0.7291, 0.4239, 0.1075], ["O", "1a", 0.7262, 0.4726, 0.43], ["O", "1a", 0.7657, 0.1082, 0.767], ["O", "1a", 0.7752, 0.129, 0.1128], ["O", "1a", 0.7714, 0.7617, 0.1347], ["O", "1a", 0.8075, 0.7499, 0.4364], ["O", "1a", 0.8054, 0.4304, 0.8221], ["O", "1a", 0.8115, 0.8183, 0.7578]], "relaxed_in": "r²SCAN+U (U = 2.3 eV on Co)", "starting_structure": "a calculated one from the Alexandria database"}, "ground_state": {"method": "r²SCAN+U", "program": "dft", "energy_above_hull_meV_per_atom": 16, "magnetic_order": "ferrimagnetic", "kind_of_order_is_decided_in_this_method": false}, "notes_on_the_results": {"notes": ["By Löwdin's projections, Co2's d orbitals hold 7.24 electrons, and dxy + dx²−y² − (dxz + dyz)/2 − dz² is +0.05, with z along the axis of Vzz; Co3's d orbitals hold 7.24 electrons, and dxy + dx²−y² − (dxz + dyz)/2 − dz² is +0.05, with z along the axis of Vzz; Co4's d orbitals hold 7.24 electrons, and dxy + dx²−y² − (dxz + dyz)/2 − dz² is +0.05, with z along the axis of Vzz. These counts move charge from anions to cations, so they compare only between sites with like neighbours, and to about 0.03 electron. A positive imbalance makes Vzz more positive, but uneven p orbitals, which aren't counted, often outweigh it.", "Where the asymmetry is near 1, Vzz's sign and axis say little.", "The remaining notes are on the crystal's structure and ground state.", "The magnetic order is undecided, since the lowest states are too close to rank with confidence.", "The electrons with a U may settle in several states, and this is the lowest that a search found in this cell."]}, "run_times": {"this_property": ["r²SCAN+U single point with electric field gradients (42 atoms, 64 k-points, spin-polarised): 2.5 min on 16 vCPUs (AMD EPYC).", "r²SCAN+U single point (42 atoms, 64 k-points, spin-polarised): 7.9 min on 16 vCPUs (Intel Xeon).", "Together these used 2.8 vCPU-hours."]}}